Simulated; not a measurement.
{"formula": "CrH16C8O2Br2", "space_group": "P-1", "property": "phonon spectrum", "method": {"name": "harmonic phonons by finite displacements in r²SCAN+rVV10", "program": "The DFT code for the forces and phonopy 4.13 for the interpolation, with our own scripts for the force constants and sums", "known_error": "In our tests of r²SCAN on magnetic insulators, mostly with a U, the highest optical frequency at Γ, without any longitudinal shift, was typically 1% from the measured one and at worst 35% (17 crystals), and the entropy, which lacks the spins' part, up to 22% too low (4)."}, "notes": ["The force constants are from frozen waves at 8 distinct wavevectors, on a superlattice that is at least 8 Å across.", "The LO–TO splitting is from Born charges and ε∞ found by perturbation theory with PBEsol+U, on the crystal as relaxed in PBEsol+U, with a U of 2.8 eV on Cr, so the longitudinal modes and the highest frequency are less sure than the rest.", "The sums over the modes are given whether or not the crystal survives to each temperature, and leave out anharmonicity, thermal expansion and the spins' part.", "An instability between the calculated wavevectors could be missed, as could a weak one to a uniform strain.", "The Debye temperature is that of a Debye spectrum with the same mean frequency, and can lie far from the usual one, which rests on the sound waves.", "The dispersion's lines are in the reciprocal axes of the conventional cell, and run from Γ up to the wave that doubles the primitive cell. A point with * is interpolated, which is least sure for the lowest branches, and can make a real mode imaginary. At ζ = 0 the longitudinal modes have their shift for that direction. On a superlattice under 10 Å across, a low mode with * can be off by half or more, as one was in our test of HfVGe. Here the interpolation may well make the lowest modes too soft.", "Wavevectors q are in the reciprocal axes of the conventional cell.", "The remaining notes are on the crystal's structure and ground state.", "Without a U, the gap in r²SCAN+rVV10 of a compound with moments on an open d shell can be several times too narrow.", "r²SCAN+rVV10 can choose the wrong magnetic order, or give one to a crystal that really has none."], "caution": "Some of these results are doubtful; see the notes after them.", "values": {"has_imaginary_modes": null, "highest_frequency_cm-1": 3127, "optical_frequencies_at_gamma_cm-1": [61, 63, 67, 78, 83, 96, 105, 107, 111, 128, 130, 135, 146, 160, 179, 193, 205, 215, 273, 294, 321, 328, 577, 579, 696, 704, 853, 856, 858, 863, 873, 887, 912, 917, 932, 934, 966, 968, 1023, 1030, 1044, 1053, 1156, 1164, 1178, 1180, 1187, 1188, 1239, 1245, 1256, 1260, 1305, 1310, 1334, 1337, 1356, 1361, 1377, 1378, 1460, 1469, 1478, 1480, 1506, 1507, 1523, 1528, 3030, 3032, 3036, 3036, 3045, 3045, 3058, 3059, 3090, 3093, 3098, 3099, 3102, 3105, 3124, 3127], "frequencies_at_zone_boundary_cm-1": {"q = (0, 0, 1/2)": [21, 40, 52, 54, 58, 71, 71, 83, 92, 98, 111, 117, 125, 135, 136, 146, 170, 174, 179, 208, 211, 273, 301, 320, 329, 577, 579, 700, 700, 854, 854, 860, 863, 880, 890, 914, 916, 932, 934, 966, 969, 1025, 1031, 1044, 1055, 1155, 1167, 1177, 1180, 1188, 1188, 1239, 1245, 1256, 1260, 1306, 1309, 1334, 1338, 1356, 1361, 1377, 1378, 1460, 1469, 1477, 1482, 1504, 1510, 1519, 1530, 3031, 3032, 3036, 3036, 3045, 3045, 3057, 3059, 3090, 3093, 3098, 3098, 3102, 3105, 3124, 3127], "q = (0, 1/2, 1/2)": [31, 37, 52, 54, 66, 69, 69, 76, 90, 102, 103, 119, 124, 128, 138, 148, 169, 174, 191, 207, 210, 274, 296, 322, 327, 577, 578, 697, 703, 852, 858, 860, 863, 878, 891, 913, 917, 931, 934, 964, 970, 1020, 1032, 1050, 1058, 1159, 1160, 1177, 1179, 1190, 1192, 1239, 1244, 1256, 1260, 1308, 1308, 1333, 1338, 1356, 1357, 1378, 1379, 1461, 1467, 1477, 1484, 1506, 1507, 1521, 1528, 3030, 3032, 3036, 3036, 3045, 3046, 3058, 3060, 3090, 3092, 3097, 3099, 3103, 3104, 3124, 3127], "q = (0, 1/2, 0)": [33, 42, 54, 56, 63, 70, 72, 79, 90, 102, 111, 112, 125, 135, 136, 148, 165, 178, 178, 205, 213, 275, 299, 323, 325, 577, 578, 698, 701, 855, 859, 860, 860, 881, 885, 912, 918, 932, 933, 964, 969, 1028, 1029, 1051, 1053, 1158, 1160, 1178, 1178, 1189, 1192, 1239, 1244, 1256, 1259, 1307, 1308, 1333, 1338, 1356, 1359, 1376, 1380, 1461, 1466, 1478, 1483, 1504, 1510, 1521, 1528, 3030, 3032, 3036, 3036, 3045, 3045, 3058, 3059, 3090, 3092, 3097, 3099, 3103, 3104, 3124, 3127], "q = (1/2, 1/2, 1/2)": [48, 56, 70, 75, 80, 94, 94, 99, 121, 123, 127, 128, 136, 138, 143, 146, 153, 173, 196, 201, 211, 266, 268, 273, 296, 584, 584, 696, 701, 855, 856, 856, 858, 879, 882, 916, 918, 931, 933, 971, 977, 1021, 1024, 1043, 1045, 1157, 1157, 1185, 1185, 1188, 1192, 1249, 1256, 1263, 1266, 1311, 1312, 1326, 1329, 1354, 1354, 1374, 1379, 1473, 1477, 1479, 1481, 1504, 1507, 1509, 1518, 3030, 3030, 3039, 3039, 3047, 3048, 3060, 3061, 3090, 3090, 3096, 3097, 3103, 3104, 3123, 3127], "q = (1/2, 1/2, 0)": [49, 54, 65, 75, 77, 95, 95, 102, 122, 124, 126, 126, 137, 138, 144, 144, 152, 173, 195, 204, 211, 265, 269, 273, 297, 584, 585, 697, 700, 855, 855, 857, 858, 879, 880, 917, 918, 931, 933, 971, 977, 1021, 1024, 1043, 1045, 1156, 1158, 1184, 1187, 1188, 1192, 1250, 1256, 1262, 1267, 1310, 1312, 1327, 1328, 1352, 1355, 1376, 1377, 1474, 1477, 1479, 1481, 1504, 1507, 1508, 1518, 3030, 3030, 3039, 3039, 3047, 3048, 3060, 3061, 3090, 3090, 3096, 3097, 3104, 3104, 3123, 3127], "q = (1/2, 0, 1/2)": [54, 61, 72, 76, 80, 95, 96, 103, 111, 120, 126, 129, 134, 140, 142, 148, 152, 168, 196, 208, 210, 265, 270, 271, 296, 582, 586, 696, 701, 854, 856, 857, 858, 874, 885, 914, 920, 932, 933, 971, 975, 1022, 1023, 1042, 1045, 1156, 1160, 1181, 1185, 1189, 1192, 1253, 1253, 1264, 1268, 1310, 1312, 1327, 1327, 1352, 1354, 1375, 1378, 1474, 1475, 1478, 1481, 1506, 1507, 1509, 1518, 3029, 3031, 3038, 3040, 3047, 3048, 3060, 3061, 3089, 3091, 3097, 3098, 3102, 3104, 3123, 3126], "q = (1/2, 0, 0)": [57, 61, 68, 77, 78, 96, 96, 100, 115, 119, 127, 130, 135, 137, 143, 151, 154, 167, 196, 205, 210, 262, 269, 276, 296, 582, 586, 698, 699, 855, 856, 856, 858, 876, 883, 914, 920, 932, 933, 971, 976, 1022, 1023, 1041, 1045, 1158, 1158, 1183, 1185, 1188, 1192, 1251, 1255, 1266, 1266, 1309, 1312, 1327, 1327, 1353, 1354, 1375, 1378, 1475, 1475, 1478, 1481, 1505, 1507, 1510, 1518, 3029, 3031, 3038, 3040, 3047, 3048, 3060, 3061, 3089, 3091, 3097, 3098, 3102, 3104, 3123, 3127]}, "dispersion_cm-1": {"(ζ, 0, 0)": {"ζ = 0": [0, 0, 0, 62, 63, 67, 78, 88, 96, 105, 111, 113, 128, 130, 135, 154, 160, 185, 193, 210, 215, 276, 294, 321, 329, 577, 579, 696, 704, 853, 856, 858, 863, 874, 887, 912, 917, 932, 934, 967, 968, 1024, 1030, 1044, 1053, 1156, 1164, 1178, 1180, 1187, 1188, 1239, 1245, 1256, 1260, 1305, 1310, 1334, 1337, 1356, 1361, 1377, 1378, 1460, 1469, 1478, 1480, 1506, 1507, 1523, 1528, 3031, 3032, 3036, 3037, 3045, 3046, 3058, 3060, 3090, 3093, 3098, 3099, 3102, 3105, 3124, 3127], "ζ = 1/4*": [27, 42, 46, 67, 80, 84, 92, 100, 104, 113, 120, 125, 132, 135, 140, 152, 160, 163, 197, 203, 210, 270, 291, 300, 304, 580, 583, 696, 702, 852, 854, 857, 862, 876, 886, 914, 919, 932, 933, 968, 972, 1023, 1027, 1043, 1049, 1156, 1163, 1181, 1182, 1187, 1189, 1245, 1250, 1261, 1262, 1306, 1310, 1332, 1332, 1355, 1358, 1376, 1378, 1467, 1474, 1479, 1481, 1504, 1507, 1515, 1523, 3030, 3031, 3037, 3039, 3046, 3047, 3059, 3060, 3089, 3092, 3097, 3098, 3102, 3105, 3123, 3127], "ζ = 1/2": [57, 61, 68, 77, 78, 96, 96, 100, 115, 119, 127, 130, 135, 137, 143, 151, 154, 167, 196, 205, 210, 262, 269, 276, 296, 582, 586, 698, 699, 855, 856, 856, 858, 876, 883, 914, 920, 932, 933, 971, 976, 1022, 1023, 1041, 1045, 1158, 1158, 1183, 1185, 1188, 1192, 1251, 1255, 1266, 1266, 1309, 1312, 1327, 1327, 1353, 1354, 1375, 1378, 1475, 1475, 1478, 1481, 1505, 1507, 1510, 1518, 3029, 3031, 3038, 3040, 3047, 3048, 3060, 3061, 3089, 3091, 3097, 3098, 3102, 3104, 3123, 3127]}, "(0, ζ, 0)": {"ζ = 0": [0, 0, 0, 62, 63, 67, 78, 87, 96, 105, 107, 111, 130, 130, 135, 146, 160, 180, 193, 206, 215, 276, 296, 321, 328, 577, 579, 696, 704, 856, 856, 859, 863, 878, 887, 912, 917, 932, 934, 966, 968, 1027, 1030, 1046, 1053, 1156, 1165, 1178, 1180, 1187, 1188, 1239, 1245, 1257, 1260, 1305, 1310, 1334, 1337, 1356, 1362, 1377, 1378, 1460, 1469, 1478, 1480, 1506, 1507, 1523, 1528, 3030, 3032, 3036, 3036, 3045, 3045, 3058, 3060, 3090, 3093, 3098, 3099, 3102, 3105, 3124, 3127], "ζ = 1/4*": [22, 29, 37, 59, 65, 68, 72, 83, 96, 103, 107, 113, 127, 133, 135, 147, 162, 179, 186, 205, 214, 275, 297, 321, 327, 577, 579, 697, 703, 855, 858, 859, 863, 879, 886, 912, 918, 932, 933, 965, 969, 1028, 1029, 1048, 1053, 1157, 1163, 1177, 1179, 1188, 1190, 1239, 1245, 1256, 1260, 1306, 1309, 1334, 1338, 1356, 1361, 1376, 1379, 1460, 1468, 1478, 1482, 1505, 1509, 1522, 1528, 3030, 3032, 3036, 3036, 3045, 3045, 3058, 3059, 3090, 3093, 3097, 3099, 3102, 3104, 3124, 3127], "ζ = 1/2": [33, 42, 54, 56, 63, 70, 72, 79, 90, 102, 111, 112, 125, 135, 136, 148, 165, 178, 178, 205, 213, 275, 299, 323, 325, 577, 578, 698, 701, 855, 859, 860, 860, 881, 885, 912, 918, 932, 933, 964, 969, 1028, 1029, 1051, 1053, 1158, 1160, 1178, 1178, 1189, 1192, 1239, 1244, 1256, 1259, 1307, 1308, 1333, 1338, 1356, 1359, 1376, 1380, 1461, 1466, 1478, 1483, 1504, 1510, 1521, 1528, 3030, 3032, 3036, 3036, 3045, 3045, 3058, 3059, 3090, 3092, 3097, 3099, 3103, 3104, 3124, 3127]}, "(0, 0, ζ)": {"ζ = 0": [0, 0, 0, 62, 63, 67, 78, 85, 96, 105, 107, 111, 130, 131, 135, 146, 160, 179, 193, 205, 215, 274, 297, 321, 328, 577, 579, 696, 704, 853, 856, 858, 863, 883, 887, 912, 917, 933, 934, 967, 968, 1026, 1030, 1045, 1053, 1156, 1164, 1178, 1180, 1188, 1188, 1239, 1245, 1256, 1260, 1305, 1310, 1334, 1338, 1356, 1361, 1377, 1378, 1460, 1469, 1478, 1481, 1506, 1507, 1523, 1528, 3031, 3032, 3036, 3036, 3045, 3045, 3058, 3059, 3090, 3093, 3098, 3099, 3102, 3105, 3124, 3127], "ζ = 1/4*": [14, 24, 35, 58, 62, 69, 76, 84, 93, 101, 108, 116, 128, 133, 135, 146, 164, 178, 187, 206, 213, 274, 299, 320, 329, 577, 579, 697, 703, 853, 855, 859, 863, 881, 889, 913, 917, 932, 934, 966, 969, 1026, 1031, 1044, 1054, 1155, 1166, 1178, 1180, 1188, 1188, 1239, 1245, 1256, 1260, 1305, 1309, 1334, 1338, 1356, 1361, 1377, 1378, 1460, 1469, 1478, 1481, 1505, 1509, 1521, 1529, 3031, 3032, 3036, 3036, 3045, 3045, 3057, 3059, 3090, 3093, 3098, 3099, 3102, 3105, 3124, 3127], "ζ = 1/2": [21, 40, 52, 54, 58, 71, 71, 83, 92, 98, 111, 117, 125, 135, 136, 146, 170, 174, 179, 208, 211, 273, 301, 320, 329, 577, 579, 700, 700, 854, 854, 860, 863, 880, 890, 914, 916, 932, 934, 966, 969, 1025, 1031, 1044, 1055, 1155, 1167, 1177, 1180, 1188, 1188, 1239, 1245, 1256, 1260, 1306, 1309, 1334, 1338, 1356, 1361, 1377, 1378, 1460, 1469, 1477, 1482, 1504, 1510, 1519, 1530, 3031, 3032, 3036, 3036, 3045, 3045, 3057, 3059, 3090, 3093, 3098, 3098, 3102, 3105, 3124, 3127]}}, "density_of_states": {"bin_width_cm-1": 200, "percent_of_modes": [22, 7, 2, 2, 14, 11, 14, 9, 0, 0, 0, 0, 0, 0, 0, 18]}, "mean_frequency_cm-1": 1209, "mean_frequency_by_element_cm-1": {"Cr": 194, "H": 1696, "C": 808, "O": 528, "Br": 96}, "debye_temperature_of_the_mean_frequency_K": 2318, "widest_gap_cm-1": 1499, "branch_groups": [{"branches": 21, "range_cm-1": [0, 215], "kinetic_energy_percent": {"C": 37, "Br": 28, "H": 14, "O": 14}}, {"branches": 4, "range_cm-1": [262, 329], "kinetic_energy_percent": {"Cr": 34, "H": 31, "C": 29}}, {"branches": 2, "range_cm-1": [577, 586], "kinetic_energy_percent": {"H": 54, "C": 42}}, {"branches": 2, "range_cm-1": [696, 704], "kinetic_energy_percent": {"C": 46, "H": 31, "O": 23}}, {"branches": 4, "range_cm-1": [850, 864], "kinetic_energy_percent": {"H": 47, "C": 35, "O": 18}}, {"branches": 2, "range_cm-1": [873, 891], "kinetic_energy_percent": {"C": 45, "O": 33, "H": 22}}, {"branches": 2, "range_cm-1": [912, 921], "kinetic_energy_percent": {"H": 60, "C": 34}}, {"branches": 2, "range_cm-1": [931, 934], "kinetic_energy_percent": {"C": 66, "H": 34}}, {"branches": 2, "range_cm-1": [964, 977], "kinetic_energy_percent": {"H": 61, "C": 35}}, {"branches": 2, "range_cm-1": [1020, 1033], "kinetic_energy_percent": {"C": 62, "O": 22, "H": 16}}, {"branches": 2, "range_cm-1": [1041, 1058], "kinetic_energy_percent": {"H": 56, "C": 41}}, {"branches": 2, "range_cm-1": [1155, 1167], "kinetic_energy_percent": {"H": 54, "C": 45}}, {"branches": 4, "range_cm-1": [1177, 1193], "kinetic_energy_percent": {"H": 70, "C": 26}}, {"branches": 4, "range_cm-1": [1239, 1268], "kinetic_energy_percent": {"H": 82, "C": 16}}, {"branches": 2, "range_cm-1": [1305, 1313], "kinetic_energy_percent": {"H": 71, "C": 27}}, {"branches": 2, "range_cm-1": [1326, 1338], "kinetic_energy_percent": {"H": 78, "C": 22}}, {"branches": 2, "range_cm-1": [1352, 1362], "kinetic_energy_percent": {"H": 74, "C": 20}}, {"branches": 2, "range_cm-1": [1374, 1380], "kinetic_energy_percent": {"H": 74, "C": 25}}, {"branches": 4, "range_cm-1": [1460, 1484], "kinetic_energy_percent": {"H": 92}}, {"branches": 4, "range_cm-1": [1503, 1530], "kinetic_energy_percent": {"H": 92}}, {"branches": 6, "range_cm-1": [3029, 3048], "kinetic_energy_percent": {"H": 94}}, {"branches": 2, "range_cm-1": [3057, 3061], "kinetic_energy_percent": {"H": 95}}, {"branches": 6, "range_cm-1": [3089, 3105], "kinetic_energy_percent": {"H": 91}}, {"branches": 2, "range_cm-1": [3123, 3127], "kinetic_energy_percent": {"H": 90}}], "zero_point_energy_meV_per_atom": 224.8, "vibrational_free_energy_meV_per_atom": {"50 K": 224, "100 K": 223, "200 K": 216, "298 K": 206, "600 K": 156, "1000 K": 56}, "vibrational_entropy_J_per_K_mol_atoms": {"50 K": 1.6, "100 K": 4.3, "200 K": 8.5, "298 K": 11.6, "600 K": 19.8, "1000 K": 28.3}, "isochoric_heat_capacity_J_per_K_mol_atoms": {"50 K": 2.7, "100 K": 5.0, "200 K": 7.0, "298 K": 8.9, "600 K": 14.6, "1000 K": 18.8}, "isochoric_specific_heat_at_298_K_J_per_g_K": 0.729, "mean_on_site_force_constant_N_per_m": {"Cr": 149, "H": 228, "C": 801, "O": 424, "Br": 53}, "rms_displacement_along_one_axis_at_298_K_Å": null, "rms_displacement_along_one_axis_at_0_K_Å": null, "rms_displacement_by_axis_at_298_K_Å": null}, "structure": {"cell": {"a": 4.004, "b": 7.376, "c": 9.159, "alpha": 87.61, "beta": 78.24, "gamma": 87.37}, "sites": [["Cr", "1a", 0, 0, 0], ["H", "2i", 0.0728, 0.2422, 0.4534], ["H", "2i", 0.098, 0.0303, 0.6478], ["H", "2i", 0.1175, 0.4613, 0.6374], ["H", "2i", 0.1834, 0.5835, 0.9098], ["H", "2i", 0.2093, 0.3828, 0.1517], ["H", "2i", 0.3634, 0.7527, 0.4605], ["H", "2i", 0.5047, 0.5488, 0.6615], ["H", "2i", 0.5059, 0.9307, 0.6578], ["C", "2i", 0.0634, 0.642, 0.8213], ["C", "2i", 0.1862, 0.7498, 0.5682], ["C", "2i", 0.2339, 0.582, 0.6666], ["C", "2i", 0.2366, 0.9033, 0.6657], ["O", "2i", 0.1007, 0.8386, 0.8169], ["Br", "2i", 0.3901, 0.7917, 0.1277]], "relaxed_in": "r²SCAN+rVV10", "starting_structure": "a measured one from the Crystallography Open Database"}, "ground_state": {"method": "r²SCAN+rVV10", "program": "dft", "energy_above_hull_meV_per_atom": 140, "magnetic_order": "antiferromagnetic"}, "notes_on_the_results": {"notes": ["No mode is imaginary at the wavevectors that were calculated. Between them the interpolation dips to 10i cm⁻¹ in a few modes, which is probably its own error.", "The optical frequencies at Γ are without the shift of the longitudinal modes, which takes none above the highest.", "The zone's boundary is listed only where a wave doubles the cell. The softest mode there has 53% of its kinetic energy on Br, 18% on Cr, 15% on C and 11% on O, and moves the atoms mostly along a.", "The displacements are unsettled and may be far off, and the sums at 50 to 200 K are less sure than the rest, since they rest on the longest waves, which the interpolation makes too soft.", "A mode at Γ or on the zone's boundary is too soft, beside the calculation's noise, to be sure of its frequency or that it's real.", "The forces are those of its calculated antiferromagnetic order at 0 K."]}, "run_times": {"this_property": ["r²SCAN+rVV10 single point, 406 runs (spin-polarised): from 20 s (58 atoms, 64 k-points) to 2.2 min (116 atoms, 32 k-points) on 16 vCPUs, summing to 5.8 h.", "PBEsol+U single point, 2 runs (58 atoms, 3×3×3 k-mesh, spin-polarised): 17 to 19 s each on 16 vCPUs (Intel Xeon).", "PBEsol+U search for the lowest filling of the orbitals (58 atoms, 8 k-points, spin-polarised, light settings): 5 s on 16 vCPUs (Intel Xeon).", "PBEsol+U relaxation, 2 runs (58 atoms, spin-polarised): 25 s (3×3×3 k-mesh, 12 steps) and 29 s (80 k-points, 2 steps) on 16 vCPUs (AMD EPYC).", "PBEsol+U single point with band energies, 2 runs (58 atoms, 80 k-points, spin-polarised): 90 s (bands at 38 k-points) and 93 s (bands at 106 k-points) on 16 vCPUs (Intel Xeon).", "PBEsol+U DFPT permittivity and Born charges with their ground state (58 atoms, 36 k-points, further k-points of its own for the field's response, spin-polarised): 2.1 min on 16 vCPUs (AMD EPYC).", "phonopy, phonon spectrum and thermal properties from given force constants (29 atoms): 22 s on 4 vCPUs (AMD EPYC).", "phonopy, phonon density of states from given force constants (29 atoms): 8 s on 4 vCPUs (AMD EPYC).", "phonopy, phonon dispersion from given force constants (29 atoms): 2 s on 4 vCPUs (AMD EPYC).", "Together these used 95 vCPU-hours."]}}